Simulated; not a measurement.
{"formula": "SrSn3Te4", "space_group": "P4/mmm", "property": "refractive index and optical absorption", "method": {"name": "r²SCAN with spin–orbit coupling, by independent particles, with the shift that would give HSE06's gap without the coupling, and without excitons, local fields or phonons", "program": "dft"}, "notes": ["Optical spectrum by independent particles, in the DFT code with r²SCAN and spin–orbit coupling, on the structure that r²SCAN+rVV10 relaxed, without excitons, local fields or phonons. Each transition is smeared by 0.1 eV, which limits how well an onset is placed.", "The remaining notes are on the crystal's structure and ground state.", "The ground state's two gaps alone don't show whether spin–orbit coupling has inverted the bands.", "With spin–orbit coupling a gap in r²SCAN+rVV10 is usually too narrow, unless the bands are inverted, so it needn't be nearer the real one than the gap without."], "caution": "Some of these results are doubtful; see the notes after them.", "values": {"refractive_index_at_589_nm": null, "onset_of_direct_absorption_at_1_per_μm_eV": null}, "structure": {"cell": {"a": 4.54, "c": 12.906}, "sites": [["Sr", "1a", 0, 0, 0], ["Sn", "1b", 0, 0, 0.5], ["Sn", "2h", 0.5, 0.5, 0.2534], ["Te", "1c", 0.5, 0.5, 0], ["Te", "1d", 0.5, 0.5, 0.5], ["Te", "2g", 0, 0, 0.2566]], "relaxed_in": "r²SCAN+rVV10", "starting_structure": "a calculated one, made by putting other elements into a structure from the Materials Project or the Crystallography Open Database and relaxing it with the learned potential PET-OMat"}, "ground_state": {"method": "r²SCAN+rVV10", "program": "dft", "energy_above_hull_meV_per_atom": 28, "magnetic_order": "none"}, "notes_on_the_results": {"notes": ["Since the unshifted direct gap with the coupling is so narrow, none of the figures in these notes is given as a value.", "Every transition is moved up by 0.13 eV, which without the coupling would make the least direct gap 0.53 eV, as in HSE06. The coupling narrows r²SCAN's least direct gap by 0.27 eV, to 0.13 eV, which the shift makes 0.26 eV. It narrows r²SCAN's band gap by 0.27 eV, and the same change turns the 0.53 eV in HSE06 into 0.26 eV.", "Averaged over polarisations, absorption reaches 1 per μm (10⁴ cm⁻¹) at 0.31 eV, which is 0.05 eV above the band gap of 0.26 eV, and 10 per μm at 0.98 eV. At 589 nm (2.10 eV) it is 90 per μm.", "The polarisations' onsets lie close together: their spread, from where one reaches 1 per μm to where all do, is 0.04 eV.", "Up to 7 eV, the mean ε₂ has a peak of 48 at 1.8 eV.", "With the ions held, the mean permittivity is 31.02 in the static limit, for a long-wave index of 5.57 and a birefringence of 0.942. At 589 nm the mean refractive index is 3.54 (2.91 across c and 5.21 along c), with a birefringence of 2.301. That photon's energy lies above the direct gap, so the index there is the real part of a complex one, and can change fast with the wavelength. The mean index doesn't rise from 656 nm to 486, where it is 4.95 and 2.74, so it has no Abbe number.", "Sunlight (AM1.5G) offers 69.0 mA/cm² above the band gap of 0.26 eV, of which a film 500 nm thick on a mirror, with no reflection at its front, absorbs 66.7. With only the radiative loss of a perfect absorber with that gap, the film's efficiency would be 3.3%.", "Without the coupling, by the same functional and shift, absorption would reach 1 per μm at 0.67 eV, which is 0.14 eV above its band gap of 0.53 eV; the spread between polarisations would be 0.12 eV; at 589 nm the absorption would be 98 per μm and the index 3.43; the film's efficiency would be 15.0%.", "The shift exceeds the unshifted direct gap with the coupling, so the strength of the absorption near the edge is uncertain. With the coupling the unshifted direct gap is under 0.15 eV. In this sum one k-point at so narrow a gap stands for its whole cell of the mesh, or is missed, so the absorption near the edge and the permittivity can be out several times over.", "The remaining notes are on the crystal's structure and ground state.", "In r²SCAN+rVV10, a gap as narrow as this crystal's is often half the real one, or less."], "on_the_method": {"known_error": "Our tests don't cover a spectrum that fails its checks."}}, "run_times": {"this_property": ["r²SCAN single point, 2 runs (8 atoms): 7 s (32 k-points) and 14 s (128 k-points) on 4 vCPUs (AMD EPYC).", "r²SCAN single point with band energies, 3 runs (8 atoms, 100 k-points): from 10 s (bands at 13 k-points) to 27 s (bands at 69 k-points) on 4 vCPUs (AMD EPYC), summing to 54 s.", "HSE06 single point with band energies (8 atoms, 72 k-points, bands at 5 k-points): 26 s on 16 vCPUs (AMD EPYC).", "r²SCAN+SOC single point with band energies (8 atoms, 72 k-points, with a search for the band edges over many further k-points): 40 s on 16 vCPUs (AMD EPYC).", "r²SCAN+SOC ground state and band symmetries (8 atoms, 72 k-points): 45 s on 16 vCPUs (AMD EPYC).", "r²SCAN+SOC single point with independent-particle optics (8 atoms, 243 k-points, 6,561-point k-mesh for the optics, 104 empty bands): 16 min on 32 vCPUs (AMD EPYC).", "r²SCAN single point with independent-particle optics (8 atoms, 243 k-points, 6,561-point k-mesh for the optics, 52 empty bands): 2.4 min on 16 vCPUs (AMD EPYC).", "r²SCAN single point with independent-particle optics (8 atoms, 128 k-points, 52 empty bands): 4.9 min on 4 vCPUs (AMD EPYC).", "Together these used 10 vCPU-hours."]}}